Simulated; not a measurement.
{"formula": "Ca2GeO4", "space_group": "Pnma", "property": "vacancy", "of": {"defect": "O vacancy", "site": ["O", "4c", 0.4072, 0.25, 0.2633], "charge": 0}, "method": {"name": "r²SCAN supercell, relaxed in a fixed cell", "program": "dft", "known_error": "In 25 pure metals the vacancy's energy was 0.3 eV from the measured one on average and up to 1.1 eV off, and O's in twelve oxides 0.8 eV and up to 1.9; no alloy or metallic compound was checked, and of magnetic compounds only two oxides, whose O vacancies were 0.3 and 0.9 eV too high."}, "notes": ["It is in a supercell of 112 atoms that repeats every 12.5 Å.", "In the compound the chemical potential of O is at most its element's, and wherever it is lower, the vacancy costs less by as much.", "Only the neutral defect was calculated, though in a crystal with a gap a charged one may cost less.", "An element's sites are numbered in the order in which the structure lists them.", "The remaining notes are on the crystal's structure and ground state.", "The gap in r²SCAN is typically 20 to 30% too narrow, by our tests."], "caution": "The crystal's structure or ground state is in some doubt; see the notes after the results.", "structure": {"cell": {"a": 11.388, "b": 6.777, "c": 5.238}, "sites": [["Ca", "4a", 0, 0, 0], ["Ca", "4c", 0.2204, 0.25, 0.4923], ["Ge", "4c", 0.4039, 0.25, 0.9303], ["O", "4c", 0.0462, 0.25, 0.7125], ["O", "4c", 0.4072, 0.25, 0.2633], ["O", "8d", 0.1637, 0.5438, 0.2837]], "relaxed_in": "r²SCAN", "starting_structure": "a measured one from the Crystallography Open Database"}, "values": {"formation_energy_with_its_atom_put_in_its_element_eV": 4.38, "the_same_with_no_atom_moved_eV": 4.89, "element_as": "O₂ molecules", "change_of_net_moment_muB": 0.0}, "ground_state": {"method": "r²SCAN", "program": "dft", "energy_above_hull_meV_per_atom": 0, "magnetic_order": "none"}, "notes_on_the_results": {"notes": ["Of the sites that DFT relaxed, the cheapest is O2.", "Relaxing moves the nearest atom, Ge, by 0.20 Å inwards.", "The crystal's gap in r²SCAN is 4.32 eV, and the vacancy leaves 2.0 electrons in it, about 1.3 eV above the valence band. Further filled levels lie up to about 0.3 eV above the valence band.", "A learned potential (PET-OMat) gave DFT its first guesses, and found no other low minimum by pushing the atoms around this vacancy. Also relaxed: O3, 0.05 eV higher (its largest move is Ge's 0.29 Å and its highest filled level lies about 1.6 eV above the valence band); O1, 0.34 eV higher (its largest move is Ge's 0.31 Å and its highest filled level lies about 1.6 eV above the valence band).", "The remaining notes are on the crystal's structure and ground state.", "Learned potentials relaxed some other structures of this formula and put them higher, and DFT didn't calculate them, so one may still be lower."]}, "run_times": {"this_property": ["The learned potential PET-OMat, relaxations of a supercell with a vacancy (111 atoms, 3 defect positions): 84 s on 16 vCPUs (AMD EPYC).", "r²SCAN relaxation in a fixed cell, 5 runs (4 k-points): from 2.8 min (112 atoms, 4 steps) to 6.6 min (111 atoms, 6 steps) on 16 vCPUs, summing to 22 min.", "r²SCAN single point, 13 runs (111 atoms): from 47 s (4 k-points) to 4.8 min (4 k-points, spin-polarised) on 16 vCPUs, summing to 31 min.", "r²SCAN single point, 2 runs (28 atoms): 8 s (16 k-points) and 22 s (64 k-points) on 4 vCPUs (AMD EPYC).", "Together these used 14 vCPU-hours.", "Its runs, timed or not, include those on the perfect crystal, but not any shared ones behind its element's energy."]}}